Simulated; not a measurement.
{"formula": "Cu3POSe3", "space_group": "Cm", "property": "point defect", "of": {"defect": "O on Se's site", "site": ["Se", "2a", 0.9981, 0, 0.364]}, "method": {"name": "r²SCAN supercell at one k-point, searched from several starting structures in PBEsol, corrected for its size, and set against HSE06's band edges", "program": "VASP 6.6.1, with our DFT code for the band edges and the permittivity, and pydefect 0.10.1 for the correction"}, "notes": ["An electron that might trap itself beside it wasn't sought. Only the nearest neighbours are listed, so longer bonds may be left out.", "The remaining notes are on the crystal's structure and ground state.", "r²SCAN binds monovalent Cu in oxides too weakly against divalent Cu and the metal, by about 0.1 eV for each Cu atom in our test against measurement. So it makes Cu₂O unstable against CuO and Cu, though the real one is stable.", "r²SCAN puts Cu's and Ag's filled d levels too high, so such a compound's gap is typically 0.6 to 1.1 eV too narrow, and can close."], "caution": "Some of these results are doubtful; see the notes after them.", "structure": {"cell": {"a": 8.215, "b": 7.454, "c": 6.353, "beta": 129.07}, "sites": [["Cu", "2a", 0, 0, 0], ["Cu", "4b", 0.1694, 0.282, 0.5932], ["P", "2a", 0.6441, 0, 0.1264], ["O", "2a", 0.5835, 0, 0.31], ["Se", "2a", 0.9981, 0, 0.364], ["Se", "4b", 0.0346, 0.264, 0.8372]], "relaxed_in": "r²SCAN", "starting_structure": "a calculated one from the Open Quantum Materials Database"}, "values": {"stable_charges": null, "transition_levels": null, "formation_energy_with_fermi_level_at_valence_band_top_eV": null, "formation_energy_with_fermi_level_in_mid_gap_eV": null}, "ground_state": {"method": "r²SCAN", "program": "our DFT code", "energy_above_hull_meV_per_atom": 122, "magnetic_order": "none"}, "notes_on_the_results": {"notes": ["Charges from +2 to −2 were calculated, in a supercell of 48 atoms whose images lie 9.9 Å apart. There, at one mean-value k-point, away from Γ, VASP relaxed 20 defect structures with PBEsol, and then, with r²SCAN, the best at each charge that the defect held. A relaxation stops, often at its first step in the second functional, once it is predicted to gain under 4 meV more in the first or 8 meV in the second, and that gain is counted. One that runs out of steps may have up to 50 meV left. The size correction (after Kumagai and Oba) uses a static permittivity of 9.6 to 15.2 by axis. Of two sites it is on the one that is lowest at a charge of 0, by 0.16 eV in PBEsol. Its other charges were started only there, and on another site its levels may differ.", "The band edges are HSE06's, by our DFT code, 1.3 eV apart. Aligned by the mean electrostatic potential, HSE06's valence-band top lies 0.58 eV below r²SCAN's, and its conduction-band bottom 0.20 eV above r²SCAN's, whose gap is 0.49 eV with the supercell's settings. Unless it is said below, a deep level stays put while those edges move, so its depth changes by that edge's shift.", "The defect's levels aren't settled, since at a charge of +2 and −2 the whole cell rearranged. Started from the same rearrangement, the perfect supercell gains nothing that matters in PBEsol, so the rearrangement is the defect's own, and reaches too far for this cell.", "The study goes on without counting those runs of the defect, so none of the numbers below is settled. That leaves no calculated state at a charge of +2, though one there may be stable. It may lie far lower, so any formation energy below may be far too high, and any charge beyond those that were calculated is a guess. The states that are counted give no level in the gap.", "At a charge of 0, it has 1 P at 1.52 Å and 1 Cu at 1.98 Å, where Se had 1 P at 2.28 Å and 3 Cu at 2.32 to 2.44 Å (of which 2 Cu are now 3.09 to 3.22 Å away), and lies 0.6 Å off the site.", "Formation energy, not settled: 0.63 eV with the Fermi level in mid-gap (0.63 eV at the valence-band top and 0.63 eV at the conduction-band bottom), under the conditions of growth that favour the defect most, with chemical potentials, counted from the elements at 0 K, of −2.89 eV for O and −0.25 eV for Se, in equilibrium with solid CuP₂ from the Materials Project, solid CuSe from our own calculations, solid P₂O₅ from the Materials Project and solid Cu₃PSe₄ from the Materials Project. These energies put the crystal 122 meV per atom above its competing phases of other formulas, so it is taken as level with them, which narrows the chemical potentials' range or fixes them.", "At a charge of +2 and −2 at least one starting structure didn't settle, or rearranged the whole cell, and is left out.", "These further numbers aren't settled. Another state at a charge of −2 isn't counted, since the whole cell rearranged. If it is counted, then by r²SCAN's own states, at 0, −1 and −2, (0/−2) lies 0.08 eV below the conduction-band bottom."], "on_the_method": {"known_error": "This sort of defect wasn't checked systematically, but donors' levels deeper than 0.1 eV were 0.4 eV from measured ones on average, and anion vacancies' 0.6 eV; formation energies were 0.5 eV off for Schottky and Frenkel pairs, nearly all in halides, and a like calculation of neutral oxygen vacancies was 0.8 eV off."}}, "run_times": {"this_property": ["Our DFT code, r²SCAN single point (8 atoms, 60 k-points): 7 s on 4 vCPUs (Intel Xeon 6975P-C).", "Our DFT code, HSE06 single point with band energies (8 atoms, 5×5×5 k-mesh, bands at 2 k-points): 2.2 min on 16 vCPUs (AMD EPYC).", "Our DFT code, r²SCAN single point with band energies (8 atoms, 128 k-points, bands at 4 k-points): 18 s on 4 vCPUs (Intel Xeon 6975P-C).", "Our DFT code, r²SCAN DFPT Γ-point phonons, permittivity and Born charges with their ground state (8 atoms, 252 k-points, further k-points of its own for the field's response): 2.5 min on 16 vCPUs (AMD EPYC).", "pydefect, finite-size charge corrections, 18 runs: 2 to 3 s each on 4 vCPUs (AMD EPYC), summing to 43 s.", "Its runs, timed or not, include those on the perfect crystal, and any on an element, but not those behind its hull of competing phases."]}}